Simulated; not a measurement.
{"property": "energy of a planar fault", "host": "Pt", "host_structure": "fcc", "fault": "inclusion of four hexagonally stacked layers on (1 1 1)", "series": ["The inclusion of four hexagonally stacked layers on (1 1 1) in fcc crystals", "Planar faults in fcc Pt"], "definition": "The energy is the excess over the perfect crystal, for each unit of the fault's area. The energy is the whole inclusion's, with both its faces.", "method": "r²SCAN, with plane waves and PAW, in a periodic cell of 13 atoms with no vacuum, and one fault in its 30 Å. The stacking defines the structure, so none was searched for. The atoms and the cell relaxed along the normal, keeping the threefold symmetry. The plane waves faded out smoothly about a cutoff of 570 eV, with Gaussian smearing of 0.2 eV, and energies are taken to zero width. It was relaxed on 22×22×2 k-points, and its energy is on 40×40×4. The DFT code's search for lower electronic states ran on each final structure, and included magnetic ones. PBEsol, RPBE and LDA repeated it as single points on r²SCAN's structures, at 330, 330 and 330 eV. The structures were scaled by 0.994 for PBEsol, 1.013 for RPBE and 0.988 for LDA, which brings the pure host to that functional's own volume. There is no spin–orbit coupling, and no vibration or temperature. Neighbours are listed out to 3.40 Å, or to 1.22 times the nearest one's distance if that is more.", "known_errors": "Against measured intrinsic faults in eight fcc metals, three of them from compilations, the median error was 7% (11 mJ/m²) in r²SCAN, 9% in PBEsol and 21% in RPBE. Other stackings weren't checked, nor any hcp metal but Co. Cells half as long again moved 14 faults' energies by 1.2 mJ/m² (0.5%) on average, and at most by 9 (2.5%). A metal's expansion is an estimate, corrected by the finer mesh's stress and a guessed stiffness, and can differ by 0.05 Å from its relaxed structure's.", "fault_energy_mJ_per_m2": {"r2SCAN": 707, "PBEsol": 684, "RPBE": 590, "LDA": 713}, "agreement": "The methods agree on the sign. They span 123, or 18% of their mean size.", "at_the_fault_r2SCAN": {"energy_for_each_cell_of_the_plane_meV": 296.8, "area_of_that_cell_ang2": 6.73, "on_the_coarser_mesh_mJ_per_m2": 714, "expansion_along_the_normal_ang": 0.19, "before_relaxing_mJ_per_m2": 788, "layers_by_cubic_or_hexagonal_stacking": "ccccchhhhcccc", "nearest_inequivalent_atoms": [{"element": "Pt", "height_ang": -3.49, "stacking": "hexagonal", "neighbours_ang": "6 Pt at 2.787, 3 Pt at 2.806, 3 Pt at 2.832", "bader_charge_e": -0.01}, {"element": "Pt", "height_ang": -1.16, "stacking": "hexagonal", "neighbours_ang": "6 Pt at 2.787, 6 Pt at 2.832", "bader_charge_e": 0.0}]}, "perfect_crystal_r2SCAN": {"space_group": "Fm-3m (225)", "unstrained_cell_to_which_the_indices_refer": {"a_ang": 3.942, "b_ang": 3.942, "c_ang": 3.942, "alpha": 90.0, "beta": 90.0, "gamma": 90.0}, "bulk_modulus_at_fixed_shape_and_sites_GPa": 271, "atoms": [{"element": "Pt", "neighbours_ang": "12 Pt at 2.787", "bader_charge_e": 0.0}]}, "structure_r2SCAN": {"space_group": "P-3m1 (164)", "cell_ang": [[2.787, 0.0, 0.0], [1.394, 2.414, 0.0], [0.0, 0.0, 29.772]], "atoms_ang": ["Pt 0.000 0.000 -0.087", "Pt 2.787 1.609 2.189", "Pt 1.394 0.805 4.465", "Pt 0.000 0.000 6.738", "Pt 2.787 1.609 9.006", "Pt 1.394 0.805 11.304", "Pt 2.787 1.609 13.634", "Pt 1.394 0.805 15.964", "Pt 2.787 1.609 18.294", "Pt 1.394 0.805 20.592", "Pt 0.000 0.000 22.860", "Pt 2.787 1.609 25.133", "Pt 1.394 0.805 27.409"]}, "run_times": ["r²SCAN relaxation of the perfect crystal, in the DFT code (1 atoms): 16 s on 8 vCPUs (AMD EPYC).", "r²SCAN relaxation of a fault, with single points of it and of the perfect crystal, in the DFT code (13 atoms): 1,336 s on 16 vCPUs (AMD EPYC 9755).", "PBEsol search for the perfect crystal's volume, in the DFT code (1 atoms): 5 s on 8 vCPUs (AMD EPYC).", "PBEsol single points on r²SCAN's structures, in the DFT code (13 atoms): 317 s on 16 vCPUs (AMD EPYC 9755).", "RPBE search for the perfect crystal's volume, in the DFT code (1 atoms): 5 s on 8 vCPUs (AMD EPYC).", "RPBE single points on r²SCAN's structures, in the DFT code (13 atoms): 349 s on 16 vCPUs (AMD EPYC 9755).", "LDA search for the perfect crystal's volume, in the DFT code (1 atoms): 4 s on 8 vCPUs (AMD EPYC).", "LDA single points on r²SCAN's structures, in the DFT code (13 atoms): 331 s on 16 vCPUs (Intel Xeon Platinum 8488C)."]}